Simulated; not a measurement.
{"conductor": "Mo (bcc)", "boundary": "Σ37 (743)[-111] symmetric tilt boundary", "disorientation_deg": 50.6, "series": ["The resistance of grain boundaries in Mo (bcc): symmetric tilt about [-111]", "The resistance of the Σ37 (743)[-111] symmetric tilt boundary in cubic conductors"], "method": "Landauer transmission at zero bias between two semi-infinite perfect crystals, from plane-wave PAW DFT in our DFT code, in r²SCAN, PBEsol and LAK (the meta-GGA of Lebeda, Aschebrock and Kümmel), all on one structure. The junction's potential comes from a slab of 149 atoms, with about 15 Å or more of each crystal, k-points that span 38 Å or more, a Gaussian smearing of 0.1 eV and no search for lower electronic states. The program then solved that slab again with Fermi–Dirac occupations at 300 K, on k-points that it chose for an error of 1% in the resistance (288 inequivalent ones in r²SCAN, where the table of runs counts the first run's). Each crystal's potential comes from a bulk run of its own. The plane waves fade out smoothly around 450 eV in r²SCAN, 300 eV in PBEsol and 570 eV in LAK. The conductance per area, G, is averaged over the electrons' energies at 300 K, with the atoms at rest, and is summed over 692 inequivalent k-points in r²SCAN, which the program refined. With G₁ and G₂ the perfect crystals' ballistic conductances, the specific resistance is 1/G − (1/G₁ + 1/G₂)/2, a formula that takes the arriving electrons' directions to be randomised. 1 fΩ m² is 10⁻¹⁵ Ω m².", "structure_found_by": "The clean boundary is flat, ordered and at 0 K. 1,162 trials on interatomic potentials, ranked by the learned potential PET-MAD, proposed its forms. r²SCAN relaxed the best in a periodic bicrystal, whose boundaries are about 13 Å apart, and this is the lowest that ended soundly, or the simplest that ties with it. It was then set between two perfect crystals at r²SCAN's lattice, which were held at the offset of that bicrystal's grains, and r²SCAN relaxed the 25 Å between them again, in a slab with about 7 Å or more of each.", "tests": "On 15 ordered grain boundaries in 11 conductors, 25 Å of each crystal in the slab changed the resistance by at most 0.5%. Relaxing a region about 10 Å thicker around each of those boundaries changed its resistance by at most 2%. As a second code, SIESTA with TBtrans repeated 200 of our smaller ordered boundaries in PBEsol, on the same structures and by the same formula. Of those, 95 had a guest, and 183 were drawn at random. It gave no result on 2 more. Our DFT code's whole resistance differed from SIESTA's by a median 1.3%, and by at most 20%.", "lab_check": "This method missed its lab check. As a share of what measured polycrystals show for each boundary crossed, which is itself uncertain by up to twofold, the median resistance of clean coincidence boundaries was about 90% in Al, 20% in Cu and 20% in Ni. Against less certain measurements it was about 50% in Au and 80% in Mo. Aluminium's coherent twin resisted 9 times as much as in its one measurement, in each of two programs. Earlier studies by this method missed too, as real boundaries in bulk metals resisted more than the calculated ones.", "doubts": ["Some of these results are doubtful; see the notes after them."], "results": {"r²SCAN": {"specific_resistance_fOhm_m2": 0.74, "conductance_per_fOhm_m2": 0.6343, "perfect_crystal's_ballistic_conductance_per_fOhm_m2": 1.19, "percent_of_channels_reflected": 46.9, "program's_estimate_of_the_k_sum's_error_in_the_conductance_percent": 0.8}, "PBEsol": {"specific_resistance_fOhm_m2": 0.717, "conductance_per_fOhm_m2": 0.656, "perfect_crystal's_ballistic_conductance_per_fOhm_m2": 1.24, "percent_of_channels_reflected": 47.0, "program's_estimate_of_the_k_sum's_error_in_the_conductance_percent": 0.8}, "LAK": {"specific_resistance_fOhm_m2": 0.773, "conductance_per_fOhm_m2": 0.609, "perfect_crystal's_ballistic_conductance_per_fOhm_m2": 1.15, "percent_of_channels_reflected": 47.1, "program's_estimate_of_the_k_sum's_error_in_the_conductance_percent": 0.8}}, "range_across_methods_as_percent_of_their_mean": 7.6, "resistivity_that_one_such_boundary_across_a_line_every_10_nm_would_add_uOhm_cm": {"r²SCAN": 7.4, "PBEsol": 7.17, "LAK": 7.73}, "copper_calculated_likewise": {"boundary": "Σ5 (210)[001] symmetric tilt boundary", "specific_resistance_fOhm_m2": {"r²SCAN": 0.142, "PBEsol": 0.14, "LAK": 0.146}, "this_boundary's_over_that": {"r²SCAN": 5.2, "PBEsol": 5.1, "LAK": 5.3}}, "the_boundary": {"about": "In r²SCAN, for the clean boundary in the periodic bicrystal. A bond joins atoms within 3.8 Å. An atom is disturbed if its neighbours lie, as a root mean square, over a tenth of the shortest bond from their places in either grain. The grains are distorted even in their middles, so the bicrystal's two boundaries interact. ", "lattice_constants_A": [3.151, 3.151, 3.151], "energy_J_m2": 1.596, "excess_volume_A3_per_A2": 0.15, "repeat's_area_A2": 42.7, "the_boundary's_plane_is": "no mirror or glide plane", "disturbed_atoms_per_nm2": 28.1, "net_bonds_missing_per_nm2": 4.7, "shortest_distances_A": {"bicrystal": {"Mo–Mo": 2.51}, "bulk": {"Mo–Mo": 2.73}}}, "its_electrons": {"method": "r²SCAN", "percent_reflected_at_0.15_eV_below_the_Fermi_level_at_it_and_0.15_eV_above": [46, 47, 47], "least_and_most_Bader_charge_e": {"between_the_crystals": {"Mo": [-0.09, 0.05]}, "in_the_lower_crystal": {"Mo": 0.01}}}, "structure": {"repeat_in_the_plane_A": [[2.7287, 0.0, 0.0], [-0.9096, 15.6485, 0.0]], "lower_crystal": {"fills_the_heights_below_A": 0.488, "vectors_A": [[2.7287, 0.0, 0.0], [-0.9096, 15.6485, 0.0], [0.0, -4.4408, 0.3663]], "atoms_A": [["Mo", 1.321, 4.562, 6.531]]}, "atoms_between_A": [["Mo", -0.485, 13.026, 0.661], ["Mo", -0.486, 8.566, 1.032], ["Mo", 2.221, 4.137, 1.41], ["Mo", 1.321, 15.359, 1.762], ["Mo", 1.33, 10.897, 2.111], ["Mo", 1.314, 6.442, 2.513], ["Mo", 1.306, 2.038, 2.879], ["Mo", 0.418, 13.243, 3.199], ["Mo", 0.415, 8.762, 3.577], ["Mo", 0.395, 4.346, 4.003], ["Mo", -0.503, 15.587, 4.321], ["Mo", -0.486, 11.107, 4.632], ["Mo", 2.217, 6.643, 5.103], ["Mo", 2.216, 2.264, 5.478], ["Mo", 1.33, 13.471, 5.734], ["Mo", 1.327, 8.957, 6.107], ["Mo", 1.306, 4.556, 6.625], ["Mo", 1.318, 0.168, 6.896], ["Mo", 0.42, 11.329, 7.13], ["Mo", 0.4, 6.825, 7.726], ["Mo", 0.405, 2.479, 8.095], ["Mo", -0.488, 13.697, 8.263], ["Mo", -0.499, 9.161, 8.581], ["Mo", 2.239, 4.76, 9.286], ["Mo", 2.245, 0.359, 9.473], ["Mo", 1.327, 11.554, 9.592], ["Mo", 1.349, 7.006, 10.432], ["Mo", 1.339, 2.647, 10.729], ["Mo", 0.408, 13.844, 10.794], ["Mo", 0.377, 9.387, 10.948], ["Mo", 0.5, 4.912, 12.004], ["Mo", 0.433, 0.445, 12.036], ["Mo", -0.525, 11.664, 12.051], ["Mo", 1.345, 9.358, 13.247], ["Mo", 1.341, 13.842, 13.377], ["Mo", 2.286, 2.663, 13.409], ["Mo", -0.379, 6.91, 13.732], ["Mo", -0.376, 11.508, 14.649], ["Mo", 0.496, 0.335, 14.759], ["Mo", 0.499, 4.722, 14.937], ["Mo", 0.494, 9.112, 15.627], ["Mo", 0.495, 13.66, 15.946], ["Mo", 1.381, 2.448, 16.113], ["Mo", 1.389, 6.793, 16.479], ["Mo", 1.439, 11.295, 17.086], ["Mo", 2.315, 0.133, 17.313], ["Mo", 2.296, 4.521, 17.591], ["Mo", -0.4, 8.926, 18.093], ["Mo", -0.4, 13.44, 18.468], ["Mo", 0.477, 2.23, 18.725], ["Mo", 0.483, 6.611, 19.099], ["Mo", 0.511, 11.077, 19.577], ["Mo", 0.49, 15.556, 19.878], ["Mo", 1.385, 4.317, 20.195], ["Mo", 1.411, 8.731, 20.626], ["Mo", 1.414, 13.214, 21.008], ["Mo", 2.298, 2.009, 21.323], ["Mo", 2.304, 6.416, 21.69], ["Mo", -0.403, 10.867, 22.104], ["Mo", -0.418, 15.329, 22.447], ["Mo", 0.48, 4.106, 22.793], ["Mo", 0.499, 8.531, 23.178], ["Mo", 0.503, 12.993, 23.552], ["Mo", 1.4, 1.789, 23.9], ["Mo", 1.401, 6.216, 24.266], ["Mo", 1.421, 10.659, 24.64], ["Mo", 1.415, 15.111, 24.999]], "upper_crystal": {"fills_the_heights_above_A": 25.182, "vectors_A": [[-2.7287, 0.0, 0.0], [0.9096, -15.6485, 0.0], [0.0, 4.4408, 0.3663]], "atoms_A": [["Mo", 0.498, 11.087, 19.504]]}}, "notes_on_the_results": {"doubts": ["In the transmission's longer slab r²SCAN leaves a force of 0.11 eV/Å on a relaxed atom."]}, "run_times": ["r²SCAN relaxation between two leads, in our DFT code (105 atoms): 25 s on one H200.", "r²SCAN transmission in our DFT code (149 atoms): 1,759 s on one H200.", "PBEsol transmission in our DFT code (149 atoms): 546 s on one H200.", "LAK transmission in our DFT code (149 atoms): 3,331 s on one H200."]}